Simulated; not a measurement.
{"formula": "Ta2Fe3Sn", "space_group": "P6_3/mmc", "property": "Bader charges", "method": {"name": "r²SCAN, with Bader's analysis of the density", "program": "our DFT code", "known_error": "In our tests on over 100 crystals, our DFT code's and VASP's mean charges of an element differed by 0.01 e in the median, and by about 0.3 e at most, in perchlorates, where our DFT code's match a calculation with all the electrons."}, "notes": ["A Bader charge is not an oxidation state: in a salt it's usually smaller, and in an alloy it also counts how the atoms share the space.", "Our own script averages the atoms' charges, and gives any maximum of the density on a bond between two like atoms of a non-metal or metalloid to those atoms.", "Electrons between the atoms, as in an electride, count as an atom's unless the density has a maximum there.", "The values leave out spin–orbit coupling.", "The remaining notes are on the crystal's structure and ground state.", "r²SCAN puts the magnetic metals Cr, Fe and Co too low in energy beside many of their compounds, so one that has been made can seem unstable, most of all where that element is among its competing phases. r²SCAN puts grey tin, the reference for Sn, about 0.1 eV per atom too far below white tin, the metal (against the real difference in Mehl et al., arXiv:2010.07168). So a metal's formation energy can be about 0.1 eV too high for each Sn atom, as our fit to measured intermetallics also finds, with a wide scatter. That changes its energy above the hull only where elemental Sn is a competing phase.", "r²SCAN can give a metal moments that are too large, or that the real one lacks, and can choose the wrong order."], "structure": {"cell": {"a": 4.963, "c": 8.401}, "sites": [["Ta", "4f", "1/3", "2/3", 0.0675], ["Fe", "6h", 0.8237, 0.6474, 0.25], ["Sn", "2a", 0, 0, 0]], "relaxed_in": "r²SCAN", "starting_structure": "a guess, made by putting other elements into a structure that a learned potential had relaxed, and scaling its cell"}, "values": {"mean_charges_e": {"Ta": 0.74, "Fe": -0.3, "Sn": -0.58}, "mean_basin_volumes_Å3": {"Ta": 16.3, "Fe": 12.9, "Sn": 18.2}}, "ground_state": {"method": "r²SCAN", "program": "our DFT code", "energy_above_hull_meV_per_atom": 49, "magnetic_order": "antiferromagnetic"}, "run_times": {"this_property": ["Our DFT code, r²SCAN single point with Bader charges (12 atoms, 600 k-points, spin-polarised): 32 s on 16 vCPUs (AMD EPYC)."]}}